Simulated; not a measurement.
{"what": "The passage of one Ti atom through monolayer 1H-MoTe₂ with one Te vacancy in the upper face.", "series": ["Metals through monolayer 1H-MoTe₂ with one Te vacancy in the upper face (the metal changes)", "Ti through openings in monolayer 1H-MoTe₂ (the opening changes)", "Ti through sheets with one chalcogen vacancy in the upper face (the sheet changes)"], "method": "Plane-wave PAW DFT in our DFT code, with a smooth cutoff about 450 eV, Gaussian smearing of 0.01 eV, a dipole correction and a search for lower electronic states at each minimum and top. Structures, and every value that names no other method, are from r²SCAN+rVV10 on Γ alone, at its own lattice constant. The values of HSE06+rVV10, rev-vdW-DF2, RPBE are single points at those structures, and not their own minima or saddles. HSE06's rVV10 has our DFT code's own fitted damping. RPBE has no dispersion. Each value under energies includes the change that r²SCAN+rVV10 gave on a Γ-centred 3×3 k-mesh. The periodic cell is neutral, with one guest, and the sheet free-standing, with no substrate, metal film or field. Energies are static, with no zero-point or thermal terms, and with collinear spin and no spin–orbit coupling.", "search": "The learned potential PET-MAD-S 1.6 proposed the structures: it dropped the atom on up to ten spots of each face (or of one, where they're alike) and put it at 16 random places in the sheet, all within 2.6 Å of the defect's middle, and relaxed 14 ways through, of which 3 had their minima relaxed in DFT. The minima and tops given here were then relaxed in r²SCAN+rVV10, with every atom free and the cell fixed, the tops by a climbing elastic band. The atom was also dropped into the widest channel, and straight over the potential's best landing, in r²SCAN+rVV10 itself. The path is the lowest over all those hops, which may be joined through copies by symmetry. Hops that looked far lower than the highest weren't climbed. No path was tried on which the atom stays behind in place of one of the sheet's, so a lower route may exist. The landings and the path were chosen on the coarser k-mesh. In choosing the deepest minimum, one more within 0.15 eV of the lowest was also compared on the finer one.", "lab_check": "The barriers are unchecked, as we found no measured one for a metal's passage through a known opening. Against related measurements, mostly on supported sheets or bulk crystals, r²SCAN+rVV10 missed two of our marks. Taking a top under the free atom's energy plus 0.3 eV as passable, it gave 4 of 5 reported outcomes (3 of them inferred with DFT's help), but not the only one that was blocked, Au at bilayer silica. For K on graphene it gave a binding 46% (0.46 eV) stronger, and a height just over 7% lower, than those on graphite, against marks of 25% and 7%. It met our marks on 6 bond lengths in graphene's holes (1.2% off on average; 4 are EXAFS fits of N-doped carbon powders) and on adatoms' sites and magnetism (5 of 6 right, but not Co's site).", "known_errors": "The search can miss a lower path or minimum. A second one, with other random starts and twice the effort, moved 5 of 58 random cases' barriers by over 0.1 eV: one down by 0.4 eV (53%), and four up by 8 to 14%. Another learned potential led DFT to a barrier over 0.1 eV lower in 2 of 27 (by 4 to 5%), and to such a deeper minimum in 1 of 28 (by 7% of its binding). Cells about twice as large moved 10 barriers by 0.05 eV on average (1.5% of their mean, but 45% of the smallest), and their binding energies by up to 7%, though the cases that depend most on the k-mesh weren't among them. In 4 cases VASP, on the same structures, differed by up to 0.02 eV in the barrier (at most 8%) and up to 0.13 eV in the binding energy (29% of that one).", "definitions": "A minimum counts if the guest has pulled none of the sheet's atoms from its place and lies within 3.4 Å of the defect's axis, or else only where no other was found. A landing is the lowest such one that an atom dropped from that side relaxed into, which can lie within the sheet, or at which the proposed paths stopped at over 2.3 Å from the middle on that side, if the way from there has the same top. A barrier is the path's top over that landing, so it leaves out the energy to get away again afterwards. The binding energy is the free atom's and the empty sheet's, less that of the deepest minimum that counts, which needn't lie on the path. A height is over the sheet's middle plane, as that lies about the atom. The solid metal is hcp Ti.", "empty_sheet": {"cell": "Mo21Te41", "unstrained_lattice_constant_A": 3.54, "faces_are_alike": false, "widest_straight_channel_radius_to_the_nuclei_A": 1.93, "cell_moment_muB": {"r²SCAN+rVV10": 0.0, "HSE06+rVV10": 0.0, "rev-vdW-DF2": 0.0, "RPBE": 0.0}, "highest_filled_and_lowest_empty_level_from_the_upper_vacuum_eV": {"r²SCAN+rVV10": [-5.1, -4.12], "HSE06+rVV10": [-5.35, -3.97]}, "about": "This is the lowest form that was found from starts near the plain cut. One whose atoms have hopped to other sites could be lower.", "largest_move_as_the_opening_relaxed_A": 0.22}, "free_atom_moment_muB": {"r²SCAN+rVV10": 4.0, "HSE06+rVV10": 2.0, "rev-vdW-DF2": 3.47, "RPBE": 3.67}, "outcome": "On the way from below the atom meets a trap, out of which it has to climb about 2.8 eV in r²SCAN+rVV10, more than the barrier from that side. A negative barrier means that those single points put the top's structure under the landing's, so that they show no barrier at that structure. In r²SCAN+rVV10 the opening holds the atom 3.6 eV more tightly than the perfect sheet does, so getting away costs more than passing.", "energies": {"barrier_from_above_eV": {"r²SCAN+rVV10": 3.29, "HSE06+rVV10": 2.81, "rev-vdW-DF2": 3.98, "RPBE": 3.67}, "barrier_from_below_eV": {"r²SCAN+rVV10": 0.13, "HSE06+rVV10": -0.02, "rev-vdW-DF2": 0.37, "RPBE": 0.33}, "binding_energy_eV": {"r²SCAN+rVV10": 5.42, "HSE06+rVV10": 5.41, "rev-vdW-DF2": 5.83, "RPBE": 5.08}, "top_over_the_free_atom_eV": {"r²SCAN+rVV10": -2.14, "HSE06+rVV10": -2.6, "rev-vdW-DF2": -1.85, "RPBE": -1.41}, "deepest_minimum_over_the_solid_metal_eV": {"r²SCAN+rVV10": -0.55}, "top_over_the_solid_metal_eV": {"r²SCAN+rVV10": 2.74}, "deepest_minimum_over_an_adatom_on_the_perfect_sheet_eV": {"r²SCAN+rVV10": -3.6, "HSE06+rVV10": -3.58, "rev-vdW-DF2": -3.87, "RPBE": -3.64}, "top_over_an_adatom_on_the_perfect_sheet_eV": {"r²SCAN+rVV10": -0.31, "HSE06+rVV10": -0.77, "rev-vdW-DF2": 0.11, "RPBE": 0.03}}, "agreement": {"barrier_from_above": "The 4 functionals span 1.17 eV (36% of r²SCAN+rVV10's value), and agree on the sign.", "binding_energy": "The 4 functionals span 0.75 eV (14% of r²SCAN+rVV10's value), and agree on the sign.", "top_over_the_free_atom": "The 4 functionals span 1.19 eV (56% of r²SCAN+rVV10's value), and agree on the sign."}, "rates": {"about": "log₁₀ of the passages a second of an atom at the upper landing, by Arrhenius's law with an assumed, and not calculated, attempt frequency of 10¹³ per second. It leaves out getting away on the far side, and the atom's leaving by easier ways.", "at_100_C": {"r²SCAN+rVV10": -31.4, "HSE06+rVV10": -25.0, "rev-vdW-DF2": -40.8, "RPBE": -36.6, "spread_in_decades": 15.8}, "at_400_C": {"r²SCAN+rVV10": -11.6, "HSE06+rVV10": -8.0, "rev-vdW-DF2": -16.8, "RPBE": -14.5, "spread_in_decades": 8.8}}, "landing_from_above": {"height_A": 1.78, "nearest_neighbours_A": {"Mo": [2.59, 2.59, 2.59]}, "guest_hirshfeld_moment_muB": 0.0, "guest_bader_charge_e": 1.06, "largest_move_of_a_sheet_atom_A": 0.09, "cell_moment_muB": {"r²SCAN+rVV10": 0.0, "HSE06+rVV10": 0.0, "rev-vdW-DF2": 0.0, "RPBE": 0.0}, "highest_filled_and_lowest_empty_level_from_the_upper_vacuum_eV": {"r²SCAN+rVV10": [-4.84, -3.8], "HSE06+rVV10": [-5.11, -3.69]}}, "landing_from_below": {"height_A": -3.39, "nearest_neighbours_A": {"Te": [2.68, 2.7, 2.73], "Mo": [3.33]}, "guest_hirshfeld_moment_muB": 2.17, "guest_bader_charge_e": 1.01, "largest_move_of_a_sheet_atom_A": 0.22, "cell_moment_muB": {"r²SCAN+rVV10": 4.0, "HSE06+rVV10": 4.0, "rev-vdW-DF2": 4.0, "RPBE": 4.0}, "highest_filled_and_lowest_empty_level_from_the_upper_vacuum_eV": {"r²SCAN+rVV10": [-4.45, -4.05], "HSE06+rVV10": [-5.0, -4.07]}}, "top_of_the_path": {"height_A": -3.21, "nearest_neighbours_A": {"Te": [2.68, 2.71, 2.74], "Mo": [3.07]}, "guest_hirshfeld_moment_muB": 2.04, "guest_bader_charge_e": 1.04, "largest_move_of_a_sheet_atom_A": 0.77, "cell_moment_muB": {"r²SCAN+rVV10": 0.0, "HSE06+rVV10": 4.0, "rev-vdW-DF2": 0.0, "RPBE": 0.0}, "highest_filled_and_lowest_empty_level_from_the_upper_vacuum_eV": {"r²SCAN+rVV10": [-4.59, -4.17], "HSE06+rVV10": [-4.69, -4.06]}, "energy_of_bending_the_sheet_alone_eV": 1.02}, "path": {"about": "From above to below, in r²SCAN+rVV10, without the finer mesh. Energies count from the landing from above, and the images' include the smearing's entropy.", "steps": [{"minimum_eV": 0.0, "height_A": 1.78, "nearest_neighbours_A": {"Mo": [2.59, 2.59, 2.59]}}, {"hop": "not climbed, as it looked far lower than the highest"}, {"minimum_eV": 0.9, "height_A": 0.1, "nearest_neighbours_A": {"Mo": [2.62, 2.66, 2.85], "Te": [2.65, 2.67, 2.9, 3.0, 3.15]}}, {"hop": "climbed", "top_eV": 2.84, "images_height_A": [0.1, -0.5, -0.96, -0.95, -0.64, -0.03, -0.82, -0.21, -0.2], "images_eV": [0.9, 1.64, 1.84, 2.85, 2.14, 1.27, 2.38, 1.98, 0.45], "images_cell_moment_muB": [0, 0, 0, 0, 0, 0, 0, 0, 0], "its_dips_relaxed": [{"minimum_eV": 0.88, "height_A": 0.0, "nearest_neighbours_A": {"Mo": [2.57, 3.07, 3.34], "Te": [2.62, 2.62, 2.82, 2.83, 2.83]}}]}, {"minimum_eV": 0.45, "height_A": -0.2, "nearest_neighbours_A": {"Mo": [2.64, 2.68, 3.09, 3.25], "Te": [2.65, 2.89, 2.94]}}, {"hop": "not climbed, as it looked far lower than the highest"}, {"minimum_eV": 0.9, "height_A": -0.07, "nearest_neighbours_A": {"Mo": [2.62, 2.66, 2.85], "Te": [2.65, 2.67, 2.9, 3.01, 3.15]}}, {"hop": "not climbed, as it looked far lower than the highest"}, {"minimum_eV": 0.02, "height_A": -1.26, "nearest_neighbours_A": {"Mo": [2.62, 2.62, 2.62], "Te": [2.83]}}, {"hop": "climbed", "top_eV": 3.24, "images_height_A": [-1.26, -1.43, -1.95, -2.77, -3.21, -3.39], "images_eV": [0.02, 0.68, 2.12, 2.92, 3.28, 3.13], "images_cell_moment_muB": [0.0, 0.0, 2.0, 2.0, 2.0, 4.0]}, {"minimum_eV": 3.12, "height_A": -3.39, "nearest_neighbours_A": {"Te": [2.68, 2.7, 2.73], "Mo": [3.33]}}], "crosses_this_far_from_the_axis_A": 1.9, "higher_paths_tops_eV": [3.48, 3.68]}, "structures": {"about": "Cartesian positions in Å, from r²SCAN+rVV10, of the guest and of 24 of the sheet's atoms about its way.", "cell": [[15.928, 3.065, 0.0], [-10.619, 12.261, 0.0], [0.0, 0.0, 18.0]], "empty": ["Mo -1.62 0.94 -0.09", "Te 0.00 0.00 -2.02", "Mo -3.53 4.06 0.01", "Te -1.71 2.95 1.76", "Te -1.78 3.03 -1.82", "Mo 3.49 -2.02 -0.03", "Mo 1.62 0.93 -0.09", "Te 3.41 0.00 1.76", "Te 3.51 0.03 -1.82", "Mo 0.00 4.03 -0.03", "Te 1.71 2.94 1.76", "Te 1.78 3.02 -1.81", "Mo 5.28 1.02 0.01", "Mo 3.53 4.06 0.02", "Te 5.30 3.05 1.82", "Te 5.32 3.07 -1.76", "Mo -3.49 -2.02 -0.03", "Te -1.70 -2.95 1.76", "Te -1.73 -3.06 -1.82", "Te -3.40 0.01 1.76", "Te -3.51 0.03 -1.81", "Mo -0.01 -1.87 -0.09", "Te 1.69 -2.94 1.76", "Te 1.72 -3.06 -1.81"], "landing_from_above": ["Ti 0.00 0.00 1.60", "Mo -1.67 0.96 -0.13", "Te 0.00 0.00 -2.03", "Mo -3.51 4.05 0.01", "Te -1.69 2.96 1.76", "Te -1.76 3.10 -1.84", "Mo 3.54 -2.05 -0.03", "Mo 1.67 0.97 -0.13", "Te 3.41 -0.02 1.76", "Te 3.56 -0.03 -1.84", "Mo 0.01 4.10 -0.03", "Te 1.70 2.96 1.76", "Te 1.77 3.10 -1.84", "Mo 5.27 1.02 0.01", "Mo 3.52 4.06 0.02", "Te 5.28 3.05 1.83", "Te 5.31 3.06 -1.76", "Mo -3.55 -2.04 -0.03", "Te -1.72 -2.94 1.76", "Te -1.80 -3.07 -1.84", "Te -3.41 -0.01 1.76", "Te -3.57 -0.02 -1.84", "Mo 0.01 -1.93 -0.13", "Te 1.72 -2.95 1.76", "Te 1.80 -3.08 -1.84"], "landing_from_below": ["Ti 1.79 1.09 -3.51", "Mo -1.79 1.01 -0.12", "Te -0.07 -0.01 -1.89", "Mo -3.53 4.08 0.02", "Te -1.74 2.97 1.77", "Te -1.80 3.09 -1.85", "Mo 3.50 -2.07 -0.04", "Mo 1.79 0.95 -0.18", "Te 3.43 -0.02 1.73", "Te 3.67 -0.08 -1.92", "Mo -0.05 4.09 -0.02", "Te 1.72 2.94 1.69", "Te 1.76 3.15 -1.79", "Mo 5.30 1.02 -0.02", "Mo 3.56 4.10 0.00", "Te 5.29 3.04 1.81", "Te 5.33 3.08 -1.79", "Mo -3.50 -2.02 -0.02", "Te -1.69 -2.96 1.77", "Te -1.76 -3.09 -1.82", "Te -3.44 0.00 1.78", "Te -3.59 0.00 -1.84", "Mo 0.03 -1.99 -0.11", "Te 1.72 -2.97 1.78", "Te 1.76 -3.10 -1.85"], "top_of_the_path": ["Ti 1.49 0.91 -3.23", "Mo -2.10 1.18 -0.06", "Te -0.06 -0.04 -1.26", "Mo -3.41 4.15 0.00", "Te -1.73 3.04 1.84", "Te -1.79 3.10 -1.92", "Mo 3.46 -2.06 -0.05", "Mo 2.09 1.27 -0.24", "Te 3.43 0.00 1.74", "Te 3.70 -0.12 -2.00", "Mo -0.02 3.99 -0.04", "Te 1.75 3.03 1.77", "Te 1.77 3.30 -1.97", "Mo 5.31 0.93 -0.03", "Mo 3.46 4.17 -0.03", "Te 5.26 3.05 1.70", "Te 5.31 3.07 -1.74", "Mo -3.42 -1.98 0.02", "Te -1.76 -3.04 1.88", "Te -1.83 -3.12 -1.89", "Te -3.52 -0.01 1.88", "Te -3.62 -0.04 -1.90", "Mo -0.01 -2.42 -0.06", "Te 1.78 -3.04 1.84", "Te 1.81 -3.13 -1.92"]}, "run_times": ["relaxation with r²SCAN+rVV10 in our DFT code (3 atoms): 9 s on 8 vCPUs (AMD EPYC).", "starting structures, relaxed by the learned potential PET-MAD-S 1.6 (62 atoms): 33 s on 4 vCPUs (AMD EPYC).", "r²SCAN+rVV10 relaxations in our DFT code, with searches for lower electronic states, 37 runs (62 to 63 atoms): 121 to 2,235 s each on 16 vCPUs (AMD EPYC, Intel Xeon).", "a search for resting places and paths, by the learned potential PET-MAD-S 1.6 (63 atoms): 2,100 s on 8 vCPUs (AMD EPYC).", "r²SCAN+rVV10 climbing elastic band in our DFT code, with a search for lower electronic states at its top, 11 runs (63 atoms): 1,000 to 23,568 s each on 16 vCPUs (AMD EPYC, Intel Xeon).", "single points in our DFT code, with searches for lower electronic states, by r²SCAN+rVV10, rev-vdW-DF2, RPBE, 6 runs (1 to 63 atoms): 459 to 4,160 s each on 16 vCPUs (AMD EPYC, Intel Xeon, Intel Xeon 6975P-C, Intel Xeon Platinum 8488C).", "HSE06+rVV10 single point in our DFT code, started from r²SCAN+rVV10's, with searches for lower electronic states (63 atoms): 6,850 s on 16 vCPUs (Intel Xeon).", "HSE06+rVV10 single point in our DFT code, started from r²SCAN+rVV10's, with searches for lower electronic states, 3 runs (1 to 63 atoms): 15 to 108 s each on one H100.", "single points in our DFT code, with searches for lower electronic states, by r²SCAN+rVV10 (62 atoms): 428 s on 16 vCPUs (Intel Xeon).", "r²SCAN+rVV10 single points of the free atom in our DFT code, from 2 starts of its spin, with searches for lower electronic states (1 atoms): 104 s on 8 vCPUs (AMD EPYC).", "rev-vdW-DF2 single points of the free atom in our DFT code, from 2 starts of its spin, with searches for lower electronic states (1 atoms): 72 s on 8 vCPUs (AMD EPYC).", "RPBE single points of the free atom in our DFT code, from 2 starts of its spin, with searches for lower electronic states (1 atoms): 42 s on 8 vCPUs (AMD EPYC).", "HSE06+rVV10 single points of the free atom in our DFT code, from 2 starts of its spin, with searches for lower electronic states (1 atoms): 213 s on 8 vCPUs (AMD EPYC).", "HSE06+rVV10 single point in our DFT code, started from r²SCAN+rVV10's, with searches for lower electronic states (62 atoms): 49 s on one H200.", "r²SCAN+rVV10 relaxation of the solid metal in our DFT code (2 atoms): 10 s on 8 vCPUs (AMD EPYC)."]}